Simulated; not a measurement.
{"formula": "V2FePt2", "space_group": "C2/m", "property": "Bader charges", "method": {"name": "r²SCAN, with Bader's analysis of the density", "program": "our DFT code", "known_error": "In our tests on over 100 crystals, our DFT code's and VASP's mean charges of an element differed by 0.01 e in the median, and by about 0.3 e at most, in perchlorates, where our DFT code's match a calculation with all the electrons."}, "notes": ["A Bader charge is not an oxidation state: in a salt it's usually smaller, and in an alloy it also counts how the atoms share the space.", "Our own script averages the atoms' charges, and gives any maximum of the density on a bond between two like atoms of a non-metal or metalloid to those atoms.", "Electrons between the atoms, as in an electride, count as an atom's unless the density has a maximum there.", "The values leave out spin–orbit coupling.", "The remaining notes are on the crystal's structure and ground state.", "r²SCAN puts the magnetic metals Cr, Fe and Co too low in energy beside many of their compounds, so one that has been made can seem unstable, most of all where that element is among its competing phases.", "r²SCAN can give a metal moments that are too large, or that the real one lacks, and can choose the wrong order."], "values": {"mean_charges_e": {"V": 1.13, "Fe": 0.26, "Pt": -1.26}, "mean_basin_volumes_Å3": {"V": 9.9, "Fe": 11.9, "Pt": 19.3}}, "structure": {"cell": {"a": 8.454, "b": 3.831, "c": 5.964, "beta": 133.24}, "sites": [["V", "4i", 0.413, 0, 0.2122], ["Fe", "2a", 0, 0, 0], ["Pt", "4i", 0.2081, 0, 0.622]], "relaxed_in": "r²SCAN", "starting_structure": "a calculated one from the Alexandria database"}, "ground_state": {"method": "r²SCAN", "program": "our DFT code", "energy_above_hull_meV_per_atom": 129, "magnetic_order": "ferrimagnetic"}, "run_times": {"this_property": ["Our DFT code, r²SCAN single point with Bader charges (5 atoms, 1,536 k-points, spin-polarised): 59 s on 16 vCPUs (Intel Xeon)."]}}